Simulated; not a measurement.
{"formula": "Tl5GaCl8", "space_group": "F-43m", "property": "band gap", "method": {"name": "HSE06, without phonons or spin–orbit coupling, but for the values that name the coupling", "program": "dft", "known_error": "In our tests on ten halides of Tl or Pb, HSE06 without spin–orbit coupling missed the measured gap by 0.3 eV on average, either way."}, "notes": ["The change that spin–orbit coupling makes to the gap is from HSE06 made self-consistent with it.", "In our tests on five halides of Tl or Pb, HSE06's gap with the coupling was 0.4 to 1.0 eV narrower than the measured one."], "structure": {"cell": {"a": 12.463}, "sites": [["Tl", "4a", 0, 0, 0], ["Tl", "16e", 0.6226, 0.6226, 0.6226], ["Ga", "4c", 0.25, 0.25, 0.25], ["Cl", "16e", 0.3511, 0.3511, 0.3511], ["Cl", "16e", 0.8593, 0.8593, 0.8593]], "relaxed_in": "r²SCAN+rVV10", "starting_structure": "a calculated one from the Alexandria database"}, "values": {"band_gap_eV": 4.24, "gap_type": "indirect", "valence_top_at": "W", "conduction_bottom_at": "L", "least_direct_gap_eV": 4.33, "least_direct_gap_at": "L", "band_gap_with_spin_orbit_eV": 4.08, "least_direct_gap_with_spin_orbit_eV": 4.19}, "ground_state": {"method": "r²SCAN+rVV10", "program": "dft", "energy_above_hull_meV_per_atom": 70, "band_gap_eV": 3.68, "band_gap_with_spin_orbit_eV": 3.52, "magnetic_order": "none"}, "run_times": {"this_property": ["HSE06 single point with band energies, 2 runs (14 atoms): 13 s (2×2×2 k-mesh, bands at 1 k-point) and 18 s (16 k-points, bands at 2 k-points) on 16 vCPUs (Intel Xeon).", "HSE06+SOC single point with band energies (14 atoms, 2×2×2 k-mesh, bands at 1 k-point): 34 s on 32 vCPUs (Intel Xeon).", "Together these used 26 vCPU-minutes."]}}